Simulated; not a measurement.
{"formula": "RuPtP", "space_group": "Pnma", "property": "optical response and colour of a metal", "method": {"name": "r²SCAN", "program": "dft", "known_error": "In our tests on 21 metals, its reflectance near 633 nm missed the measured one by 4 percentage points in the median, but by 19 to 28 in copper, TiN and AuAl₂, and in an earlier test by 38 in VN."}, "notes": ["The spectrum is that of independent particles, without local fields or spin–orbit coupling. The free electrons' damping isn't calculated, but taken as 0.1 eV. The transitions between bands are smeared by 0.1 eV, and their lifetimes, which would smooth peaks and dips, are left out.", "A reflectance is a flat surface's at normal incidence, and the colour is that of its mirror reflection in daylight. They and ε are means over polarisations. The film is free-standing and has that mean ε, and the sunlight is AM1.5G. The sphere is far smaller than the wavelength, and a value for a range is a mean over photon energy.", "The lowest plasmon is taken as the first energy at which ε₁ rises through zero with an ε₂ under 2, or under 5 if that zero is sharp. The strongest peak of energy loss can lie far higher. Over 8 eV ε₁ often grazes zero, so the plasmon can be many eV wide, and another zero could have counted. Its energy hasn't been tested against measurement."], "caution": "The crystal's structure or ground state is in some doubt; see the notes after the results.", "values": {"unscreened_plasma_energy_of_free_electrons_eV": 4.89, "least_unscreened_plasma_energy_over_polarisations_eV": 4.49, "polarisation_of_plasmon_and_onset": "along c", "lowest_plasmon_eV": 21.96, "interband_onset_eV": null, "reflectance_percent": {"450 nm": 44, "550 nm": 52, "633 nm": 54, "650 nm": 54}, "permittivity_at_633_nm": {"ε1": 1.2, "ε2": 21}, "interband_ε2": {"0.5 eV": 46, "0.75 eV": 43, "1 eV": 33, "1.25 eV": 22, "1.5 eV": 20, "2 eV": 21, "3 eV": 14, "5 eV": 9.4}, "colour_CIELAB": {"L*": 77, "a*": 1, "b*": 8, "C*": 8}, "sunlight_absorbed_by_an_opaque_piece_percent": 43, "daylight_through_a_10_nm_film_percent": 26, "width_of_hyperbolic_range_eV": 0.0, "absorption_of_a_small_sphere_in_water_um2_per_um3": {"400 to 700 nm": 15, "700 to 1350 nm": 5.9}, "mean_interband_ε2_from_800_to_2500_nm": 32}, "structure": {"cell": {"a": 8.045, "b": 3.846, "c": 5.641}, "sites": [["Ru", "4c", 0.1247, 0.25, 0.0506], ["Pt", "4c", 0.1167, 0.25, 0.5527], ["P", "4c", 0.3567, 0.25, 0.3114]], "relaxed_in": "r²SCAN", "starting_structure": "a guess, made by putting other elements into another crystal's structure, and relaxing or resizing it with learned potentials"}, "ground_state": {"method": "r²SCAN", "program": "dft", "energy_above_hull_meV_per_atom": 0, "magnetic_order": "none"}, "notes_on_the_results": {"notes": ["The free electrons' plasma energy is 4.89 eV (4.5 along a, 5.0 along b and 5.2 along c). The plasmon is given for light polarised along c, where the crystal conducts best. That polarisation's ε₁ first rises through zero at 2.49 eV, but with an ε₂ of 11 that is too damped to count as a plasmon. The lowest zero that is sharp, or has little loss, is the plasmon at 21.96 eV.", "For light polarised along c, the ε₂ of the transitions between bands is already over 1 at 0.3 eV, the lowest energy that is looked at, so no onset is given. A clear window, in which it stays under 1 just above the plasmon, is looked for only where the plasmon lies under 5 eV.", "At 633 nm, by axis, ε is 3.0 + 23i along a, 4.1 + 22i along b and −3.5 + 19i along c. Depending on the polarisation, it reflects 54% along a, 52% along b and 57% along c, a contrast of 5 points.", "The absorption of a small sphere of it in water has no strong, clear peak between 0.5 and 5 eV, but rises to 42 μm² per μm³ by 5 eV. The sphere's plasmon needs ε₁ near −3.5 and a small ε₂.", "From 1.42 eV to 2.48 eV, ε₁ is negative for one polarisation and positive for another, and that is the widest of several such stretches. But to count as hyperbolic it has to be larger in size than ε₂ in both, and no such range is 0.05 eV wide. Within that stretch it comes nearest at 1.96 eV, where ε is 2.9 + 23i along a, 4.1 + 22i along b and −3.6 + 19i along c.", "The remaining notes are on the crystal's structure and ground state.", "Learned potentials relaxed some other structures of this formula and put them higher, and DFT didn't calculate them, so one may still be lower."]}, "run_times": {"this_property": ["r²SCAN single point with independent-particle optics (12 atoms, 360 k-points, 180-point k-mesh for the optics, 174 bands, k·p interpolation between the k-points): 2.4 min on 4 vCPUs (AMD EPYC)."]}}